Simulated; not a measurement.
{"formula": "Ho2Te3", "space_group": "Fddd", "property": "effective masses", "method": {"name": "r²SCAN+rVV10 without spin–orbit coupling or phonons, as the bare bands' conductivity masses, averaged over each edge's carriers at 300 K", "program": "Our DFT code and BoltzTraP2 26.3.1", "known_error": "We have no test with 4f electrons in the core, and in our tests against HSE06 with spin–orbit coupling, r²SCAN's mean masses were 8% off for the electrons of 12 semiconductors and 13% off for the holes of nine, which were mostly too light."}, "notes": ["A carrier's mass is the harmonic mean over directions.", "The distance to the next band is the least at one k-point, among the states within 0.1 eV of the edge.", "Spin–orbit coupling on its heavy atoms can change the masses markedly.", "Real 4f levels, which are left out, can lie within the gap, and then take the place of a band edge.", "The remaining notes are on the crystal's structure and ground state.", "Ho is calculated as trivalent, with its 4f electrons held in the core, so their moment and levels are left out. Its PAW file is pslibrary's, regenerated with an added f projector that was set by agreement with VASP.", "Without spin–orbit coupling, a narrow gap in r²SCAN+rVV10 of a compound of Sb, Te, Hg or Tl can be too wide as well as too narrow.", "With spin–orbit coupling a gap in r²SCAN+rVV10 is usually too narrow, so it needn't be nearer the real one than the gap without.", "The ground state's values with spin–orbit coupling are our DFT code's without it, plus the changes that VASP finds in r²SCAN, since our DFT code can't add it with our PAW files that hold 4f electrons in the core."], "caution": "The crystal's structure or ground state is in some doubt; see the notes after the results.", "structure": {"origin_choice": 2, "cell": {"a": 8.617, "b": 12.164, "c": 25.81}, "sites": [["Ho", "16g", 0.125, 0.125, 0.0421], ["Ho", "16g", 0.125, 0.125, 0.3754], ["Te", "16e", 0.3778, 0.125, 0.125], ["Te", "32h", 0.1245, 0.3758, 0.2082]], "relaxed_in": "r²SCAN+rVV10", "starting_structure": "a calculated one from the Materials Project"}, "values": {"electron_mass_mₑ": 0.32, "electron_masses_by_direction_mₑ": {"along a": 0.31, "along c": 0.31, "along b": 0.34}, "electron_density_of_states_mass_mₑ": 0.88, "effective_density_of_conduction_states_at_300_K_per_cm3": 2.1e+19, "conduction_bottom_at": "Γ", "distance_to_the_next_conduction_band_eV": 0.0, "hole_mass_mₑ": 0.47, "hole_masses_by_direction_mₑ": {"along b": 0.46, "along a": 0.46, "along c": 0.48}, "hole_density_of_states_mass_mₑ": 0.83, "effective_density_of_valence_states_at_300_K_per_cm3": 1.9e+19, "valence_top_at": "Γ", "distance_to_the_next_valence_band_eV": 0.0}, "ground_state": {"method": "r²SCAN+rVV10", "program": "our DFT code", "energy_above_hull_meV_per_atom": 0, "magnetic_order_without_4f_moments": "none"}, "notes_on_the_results": {"notes": ["Two bands meet at the valence top, to within 5 meV.", "The remaining notes are on the crystal's structure and ground state.", "Learned potentials relaxed some other structures of this formula and put them higher, and DFT didn't calculate them, so one may still be lower.", "The ground state's band edges weren't searched for again with spin–orbit coupling, so its gap with that may be too wide."]}, "run_times": {"this_property": ["Our DFT code, r²SCAN+rVV10 single point with band energies, 6 runs (20 atoms, 48 k-points): from 19 s (bands at 26 k-points) to 82 s (bands at 320 k-points) on 16 vCPUs (AMD EPYC), summing to 6.0 min.", "BoltzTraP2, band interpolation and Boltzmann transport (20 atoms, 7 bands, 628 irreducible k-points): 9 s on 4 vCPUs (AMD EPYC).", "Together these used 97 vCPU-minutes."]}}